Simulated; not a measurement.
{"formula": "Tb2S2IBr", "space_group": "Pmm2", "property": "one free layer's structure and bands, and the energy to peel it off the crystal", "method": {"name": "r²SCAN+rVV10, with HSE06 for the gap that is marked so", "program": "our DFT code", "known_error": "In our tests its exfoliation energies lay within the wide scatter of measurements for three crystals and 35% under the one measurement for a fourth, the gaps of 11 monolayers were on average a fifth narrower than tunnelling spectra give on a substrate (which itself narrows them), and the ionisation energies of three dichalcogenides were within 0.15 eV of the usual values on a substrate, so that with the narrow gaps their affinities came out 0.4 to 0.6 eV too large, while wide-gap BN's ionisation energy was 1.5 eV too small. Those tests were all without HSE06."}, "notes": ["The band edges leave out the 4f levels of Tb, which may really lie in the gap and set the ionisation energy or the affinity.", "The layer's values leave out spin–orbit coupling, which can narrow a gap by several tenths of an eV, and move its edges, where they have I states.", "The shortest contact between the crystal's layers is I–Br.", "The layer was relaxed with about 14 Å of vacuum between its images, keeping its symmetry, and wasn't tested for distortions or unstable vibrations. Its cell is converged to about 0.3% by its stress, with any steps made between relaxations in fixed cells.", "The space group and the ground state are the bulk crystal's, as are the sizes of the errors in the later notes, though their warnings about the method hold for the layer too.", "The remaining notes are on the crystal's structure and ground state.", "Tb is calculated as trivalent, with its 4f electrons held in the core, so their moment and levels are left out. Its PAW file is pslibrary's, regenerated with an added f projector that was set by agreement with VASP.", "The gap in r²SCAN+rVV10 is usually too narrow, but the 4f levels that are left out, above all Pr's and Tb's, can really lie inside a wide gap, and make the real one narrower still.", "With spin–orbit coupling a gap in r²SCAN+rVV10 is usually too narrow, so it needn't be nearer the real one than the gap without.", "The ground state's values with spin–orbit coupling are our DFT code's without it, plus the changes that VASP finds in r²SCAN, since our DFT code can't add it with our PAW files that hold 4f electrons in the core."], "caution": "Some of these results are doubtful; see the notes after them.", "structure": {"free_layer": {"layer_group_in_its_standard_setting": "pmm2", "cell": {"a": 4.118, "b": 5.347, "gamma": 90.0}, "columns": ["element", "x", "y", "height_Å"], "atoms": [["Tb", 0.0, 0.0, -1.294], ["Tb", 0.5, 0.5, 1.009], ["S", 0.0, 0.5, -0.803], ["S", 0.5, 0.0, 0.531], ["I", 0.0, 0.5, 3.236], ["Br", 0.5, 0.0, -3.236]], "relaxed_in": "r²SCAN+rVV10"}, "bulk_crystal": {"cell": {"a": 4.132, "b": 5.367, "c": 8.579}, "sites": [["Tb", "1a", 0, 0, 0], ["Tb", "1d", 0.5, 0.5, 0.2642], ["S", "1b", 0, 0.5, 0.0539], ["S", "1c", 0.5, 0, 0.2124], ["I", "1b", 0, 0.5, 0.5228], ["Br", "1c", 0.5, 0, 0.7754]], "relaxed_in": "r²SCAN+rVV10", "starting_structure": "a calculated one from the Open Quantum Materials Database"}}, "values": {"exfoliation_energy_meV_per_Å2": 12.4, "exfoliation_energy_meV_per_atom": 46, "layer_band_gap_eV": 3.17, "layer_gap_is_direct": true, "layer_valence_top_at": "Γ", "layer_conduction_bottom_at": "Γ", "layer_band_gap_hse06_eV": 3.73, "layer_ionisation_energy_eV": 6.96, "layer_electron_affinity_eV": 3.79, "layer_magnetic_order_without_4f_moments": "none", "layer_thickness_between_outermost_nuclei_Å": 6.47, "layer_strain_when_freed_percent": {"least": -0.4, "greatest": -0.3}, "layer_spacing_in_the_crystal_Å": 8.58, "shortest_contact_between_layers_Å": 4.02}, "ground_state": {"method": "r²SCAN+rVV10", "program": "our DFT code", "energy_above_hull_meV_per_atom": 12, "magnetic_order_without_4f_moments": "none"}, "notes_on_the_results": {"notes": ["Where the edges lie is less sure than the gap, since other valleys may come close.", "In HSE06, by our DFT code, at the same positions and without spin–orbit coupling, the layer's gap is 3.73 eV, direct or nearly so. The crystal's gap in HSE06 is 3.56 eV.", "The remaining notes are on the crystal's structure and ground state.", "The ground state's band edges weren't searched for again with spin–orbit coupling, so its gap with that may be too wide."]}, "run_times": {"this_property": ["Our DFT code, r²SCAN+rVV10 single point, 5 runs (6 atoms): from 12 s (120 k-points) to 19 s (30 k-points, cell with vacuum) on 4 vCPUs (Intel Xeon), summing to 78 s.", "Our DFT code, r²SCAN+rVV10 relaxation in a fixed cell, 4 runs (6 atoms, 30 k-points, cell with vacuum): from 20 s to 30 s (both of those: 4 steps) on 4 vCPUs (Intel Xeon), summing to 95 s.", "Our DFT code, r²SCAN+rVV10 single point with band energies, 2 runs (6 atoms, 30 k-points, cell with vacuum): 19 s (bands at 25 k-points) and 35 s (bands at 51 k-points) on 4 vCPUs (Intel Xeon).", "Our DFT code, HSE06 single point with band energies, 2 runs (6 atoms): 37 s (64 k-points, bands at 4 k-points) and 77 s (18 k-points, bands at 5 k-points, cell with vacuum) on 16 vCPUs.", "Together these used 46 vCPU-minutes."]}}